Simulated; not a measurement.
{"material": "amorphous Si₂N₂O", "defect": "interstitial O", "method": "These results are calculated by density functional theory, in the hybrid HSE06 unless a key names another functional. The film is modelled by 6 periodic cells, with no surface, which were chosen from 32 for a low energy, a wide gap and few dangling bonds. First the learned potential PET-MAD-S 1.6 quenched 1 from the melt at about 60 K/ps, with springs to keep hot anions from pairing; learned NEP potentials quenched 5 from the melt at about 4 K/ps and a chosen density, with springs against gas molecules, and the learned PET-MAD-S 1.6 annealed those. r²SCAN then aged each by keeping whichever of over 100 local disturbances lowered it, and r²SCAN+rVV10 relaxed it to zero stress. Plain r²SCAN then relaxed its atoms once more. Each site is a random hollow of a cell. The film only relaxes about the defect, and isn't melted or annealed with it. The search can move the defect by a bond or more, and to another place at each charge. Our plane-wave PAW DFT code relaxed each charge at fixed volume and spin, first in r²SCAN (500 eV) from distorted starts and from the neighbouring charges' structures, and then in HSE06 (450 eV) from the best of those, at the k-point (¼, ¼, ¼), with Γ too for the band edges. Spin–orbit coupling and zero-point motion are left out. Charged cells have Kumagai and Oba's correction, and vertical levels that of Gake et al., both in our own code, with the film's dielectric constants from perturbation theory in r²SCAN, at Γ in one to three of its cells.", "known_error": "In our tests, mostly on vacancies, H and main-group guests in oxides and nitrides, a site's thermodynamic level in HSE06 moved by 0.05 eV in VASP at the same structures (root mean square), by 0.2 in a cell four times as large, and by 0.2 with 60% more starts, which moved a mean of six sites by 0.1. Most hardly moved, and a few by 1 eV or more. Those starts moved HSE06's vertical levels by 0.4 eV, and formation energies in both HSE06 and r²SCAN by 0.2, apart from two sites in Si₃N₄. Where we compared them, HSE06's gaps of such cells lay from about 1.5 eV under measured ones (SiO₂ and AlN) to about 1 over (Nb₂O₅), so whether a level near an edge is in a real film's gap isn't settled.", "check_against_measurements": "We found no measured level of an identified defect in an amorphous nitride. In HSE06, eleven vertical levels in amorphous oxides were 0.9 eV from measured absorption, photoemission and detrapping energies (root mean square), which misses our bar of 0.6, though an absorption also has the attraction that these leave out. The error in a change was 1.2 eV, against 2.1 for predicting none. HSE06's thermodynamic levels in two silicate glasses failed against redox potentials in melts: under 80% of pairs were in order, and changes were worse than predicting none. A melt compensates each charge and these cells don't, and the errors follow the defect's charge, by about 1 eV for each unit.", "definitions": "A level is the Fermi level at which two relaxed charges are equal in energy, whatever barrier lies between them. A vertical level keeps the atoms of its first charge, and has no attraction between electron and hole. Each method's edges are its own highest filled and lowest empty levels of the same cell with nothing added. They can be tail states, and they and the film's own traps can lie on the miscoordinated atoms that a fast quench leaves. U is the level at which a charge gains an electron less that at which it loses one. It is given only at sites where every carrier is on or beside the defect, so its mean needn't be the difference of the mean levels. A carrier counts as spread if under about half of it lies in a sphere of 15 atoms' volume. So small a cell can't hold a shallow, hydrogen-like state. A state with no unpaired electron is spin-restricted. Each method has its own state of each charge, which is the lowest that it found, except that one with a spread carrier has to be 0.7 eV lower to count, and one with a carrier trapped elsewhere 0.5 eV. Charges that weren't tried can be lower, as the film itself can trap further carriers. A bond is any contact within 0.45 Å of the covalent radii's sum that no third atom bridges at over 80°. Formation energies have the Fermi level at the method's own valence edge, and exchange atoms with O₂ molecules. They leave out what the glass itself gained, where undoing the defect shows a gain. An atom's spin or share is that in its Voronoi cell.", "charges_tried": ["+1", "0", "−1", "−2"], "site": "5 of 6", "place_angstrom": [0.56, 5.01, 7.8], "the_host_cells_atoms_by_number_of_bonds_in_r2scan": {"N": {"2": 1, "3": 41, "4": 2}, "O": {"2": 22}, "Si": {"4": 43, "5": 1}}, "structure_before_relaxing_made_from_the_r2scan_host": {"lattice_angstrom": [[11.337, 0.254, -0.166], [0.25, 10.984, -0.148], [-0.163, -0.148, 10.613]], "positions_angstrom": {"N1": [8.77, 9.13, 2.86], "N2": [8.17, 6.69, 4.06], "N3": [2.21, 6.44, 2.21], "N4": [10.74, 3.15, 1.56], "N5": [10.92, 9.67, 0.27], "N6": [0.51, 2.91, 10.1], "N7": [9.17, 7.46, 9.51], "N8": [11.46, 5.09, 3.51], "N9": [9.17, 4.62, 10.14], "N10": [5.64, 9.97, 2.73], "N11": [2.77, 4.83, 10.33], "N12": [8.68, 7.69, 6.68], "N13": [3.48, 1.18, 2.65], "N14": [6.34, 8.63, 5.38], "N15": [10.79, 10.63, 2.88], "N16": [7.32, 0.22, 6.13], "N17": [9.13, 4.55, 5.44], "N18": [8.39, 0.29, 0.86], "N19": [7.36, 4.24, 8.06], "N20": [2.13, 9.41, 2.17], "N21": [6.39, 2.25, 1.66], "N22": [6.63, 4.73, 0.22], "N23": [3.69, 10.61, 0.24], "N24": [2.83, 3.4, 8.26], "N25": [6.66, 5.74, 5.85], "N26": [4.66, 9.15, 8.93], "N27": [-0.02, 8.02, 7.86], "N28": [7.24, 9.33, 8.19], "N29": [7.6, 2.59, 5.81], "N30": [10.2, 1.32, 5.37], "N31": [10.31, 1.21, 9.96], "N32": [4.44, 4.2, 2.03], "N33": [9.78, 2.94, 7.61], "N34": [3.45, 2.3, 0.21], "N35": [5.73, 0.41, 10.11], "N36": [-0.3, 5.66, 1.09], "N37": [4.19, 8.08, 0.94], "N38": [4.15, 10.43, 4.59], "N39": [1.0, 0.55, 1.45], "N40": [5.65, 1.64, 4.31], "N41": [7.08, 4.03, 3.27], "N42": [8.21, 1.09, 3.54], "N43": [3.41, 0.74, 8.56], "N44": [2.04, 3.66, 2.07], "O45": [8.64, 6.83, 1.38], "O46": [0.62, 1.98, 3.82], "O47": [2.84, 9.79, 6.75], "O48": [6.75, 6.8, 8.35], "O49": [4.02, 7.91, 3.65], "O50": [6.67, 9.06, 0.22], "O51": [5.06, 2.29, 6.97], "O52": [0.52, 1.46, 7.72], "O53": [2.27, 8.54, 9.3], "O54": [2.73, 1.44, 6.12], "O55": [5.36, 10.58, 6.89], "O56": [0.43, 7.13, 10.02], "O57": [11.25, 7.84, 2.88], "O58": [0.29, 3.57, 5.98], "O59": [11.05, 6.5, 5.73], "O60": [10.46, 8.98, 5.14], "O61": [1.41, 10.69, 4.75], "O62": [4.72, 5.31, 7.98], "O63": [9.66, 9.9, 8.8], "O64": [2.25, 6.2, 8.05], "O65": [7.69, 2.3, 9.94], "O66": [6.42, 7.59, 2.35], "Si67": [3.5, 2.73, 1.89], "Si68": [10.39, 7.86, 6.36], "Si69": [8.01, 7.57, 2.63], "Si70": [0.58, 3.35, 2.93], "Si71": [7.11, 1.43, 0.35], "Si72": [10.76, 5.04, 5.11], "Si73": [2.3, 3.22, 9.9], "Si74": [8.93, 10.81, 2.35], "Si75": [6.29, 5.47, 7.53], "Si76": [9.74, 10.73, 10.17], "Si77": [7.59, 3.95, 9.79], "Si78": [2.58, -0.01, 1.77], "Si79": [4.69, 0.44, 3.59], "Si80": [3.08, 7.94, 2.29], "Si81": [6.16, 4.05, 1.64], "Si82": [10.33, 8.99, 3.55], "Si83": [6.17, 1.63, 5.98], "Si84": [8.44, 3.68, 6.85], "Si85": [0.15, 1.75, 0.7], "Si86": [1.32, 7.36, 8.69], "Si87": [10.75, 4.36, 0.34], "Si88": [8.49, 1.17, 5.27], "Si89": [0.49, 6.15, 2.53], "Si90": [9.52, 6.41, 0.11], "Si91": [6.78, 9.85, 6.6], "Si92": [10.94, 2.48, 6.42], "Si93": [6.19, 9.74, 9.46], "Si94": [2.82, 10.85, 5.51], "Si95": [10.83, 2.22, 8.73], "Si96": [7.42, 7.27, 5.51], "Si97": [6.92, 2.29, 3.3], "Si98": [4.01, 0.77, 10.15], "Si99": [7.69, 5.04, 4.53], "Si100": [-0.05, 0.58, 4.32], "Si101": [3.54, 8.89, 10.19], "Si102": [3.5, 2.04, 7.45], "Si103": [8.02, 7.8, 8.29], "Si104": [5.09, 9.05, 4.19], "Si105": [0.59, 9.96, 1.65], "Si106": [10.56, 8.5, 9.36], "Si107": [3.0, 5.06, 1.48], "Si108": [4.04, 10.19, 7.76], "Si109": [3.27, 5.05, 8.63], "Si110": [5.71, 8.76, 1.49], "O111": [0.56, 5.01, 7.8]}}, "gap_in_hse06_ev": 4.71, "gap_in_r2scan_ev": 3.81, "levels": [{"charges": "+1/0", "above_valence_edge_in_hse06_ev": -0.2, "below_conduction_edge_in_hse06_ev": 4.91, "above_valence_edge_in_r2scan_ev": -0.69, "notes_on_hse06": ["Here it lies below the valence edge, so charge +1 is at best metastable."]}, {"charges": "0/−1", "above_valence_edge_in_hse06_ev": 2.18, "below_conduction_edge_in_hse06_ev": 2.53, "above_valence_edge_in_r2scan_ev": 1.25}, {"charges": "−1/−2", "above_valence_edge_in_hse06_ev": 1.56, "below_conduction_edge_in_hse06_ev": 3.16, "above_valence_edge_in_r2scan_ev": 1.15}, {"charges": "0/−2", "above_valence_edge_in_hse06_ev": 1.87, "below_conduction_edge_in_hse06_ev": 2.84, "above_valence_edge_in_r2scan_ev": 1.2}], "vertical_levels": [{"from_charge": "+1", "to_charge": "0", "above_valence_edge_in_hse06_ev": 1.04, "below_conduction_edge_in_hse06_ev": 3.67}, {"from_charge": "−1", "to_charge": "−2", "above_valence_edge_in_hse06_ev": 3.01, "below_conduction_edge_in_hse06_ev": 1.71}], "u_by_charge_in_hse06_ev": {"0": 2.38, "−1": -0.63}, "states_in_hse06": [{"charge": "+1", "unpaired_electrons": 1, "carriers": "on or beside the defect", "formation_energy_in_hse06_ev": -0.99, "formation_energy_in_r2scan_ev": -0.55, "correction_included_in_hse06_ev": 0.38, "bonds_of_the_added_O": "Si at 1.63, Si at 1.64 Å", "O_atoms_that_moved_over_1.2_angstrom_and_may_have_moved_the_defect": 1, "new_bonds_between_anions": ["N9–N22 at 1.35 Å"], "atoms_with_most_spin": [{"atom": "N22", "spin": 0.53, "from_the_added_atom_angstrom": 2.6, "bonds": "N at 1.35, Si at 1.86, Si at 1.86 Å"}, {"atom": "N9", "spin": 0.24, "from_the_added_atom_angstrom": 2.5, "bonds": "N at 1.35, Si at 1.86, Si at 1.88 Å"}], "other_minima": [{"uncorrected_energy_over_this_in_hse06_ev": 0.33, "unpaired_electrons": 1, "carriers": "some trapped elsewhere in the film"}, {"uncorrected_energy_over_this_in_hse06_ev": 1.43, "unpaired_electrons": 3, "carriers": "some trapped elsewhere in the film"}], "unpaired_electrons_tried_in_either_method": [1, 3], "starts": {"HSE06": 4, "r²SCAN": 26}, "largest_force_ev_per_angstrom": 0.03, "relaxed_positions_of_atoms_that_moved_over_0.15_angstrom": {"N1": [8.71, 9.35, 3.27], "N6": [0.73, 2.61, 10.0], "N9": [8.16, 5.2, 11.66], "N22": [7.29, 4.7, 0.48], "N34": [3.59, 2.33, 0.18], "N35": [5.69, 0.31, 10.21], "N36": [-0.62, 5.74, 1.23], "O45": [8.8, 7.81, 1.45], "O60": [10.59, 9.02, 5.25], "O65": [7.43, 2.19, 9.86], "Si69": [7.98, 7.83, 2.82], "Si77": [7.8, 3.71, 9.58], "Si81": [6.18, 4.02, 1.82], "Si82": [10.36, 9.07, 3.68], "Si87": [9.98, 4.5, 0.84], "Si90": [9.32, 6.78, 0.39], "O111": [-1.96, 3.69, 10.1]}}, {"charge": "0", "unpaired_electrons": 0, "carriers": "on or beside the defect", "lowest_of_the_charges_tried_at_fermi_levels": "below 1.87 eV", "formation_energy_in_hse06_ev": -1.19, "formation_energy_in_r2scan_ev": -1.24, "bonds_of_the_added_O": "Si at 1.65, Si at 1.65 Å", "O_atoms_that_moved_over_1.2_angstrom_and_may_have_moved_the_defect": 1, "new_bonds_between_anions": ["N9–N22 at 1.46 Å"], "other_minima": [{"uncorrected_energy_over_this_in_hse06_ev": 0.93, "unpaired_electrons": 0}, {"uncorrected_energy_over_this_in_hse06_ev": 1.07, "unpaired_electrons": 2, "carriers": "some trapped elsewhere in the film"}], "unpaired_electrons_tried_in_either_method": [0, 2], "starts": {"HSE06": 4, "r²SCAN": 19}, "largest_force_ev_per_angstrom": 0.018, "relaxed_positions_of_atoms_that_moved_over_0.15_angstrom": {"N1": [8.7, 9.37, 3.32], "N6": [0.73, 2.62, 10.0], "N9": [8.22, 5.2, 11.63], "N22": [7.21, 4.71, 0.42], "N32": [4.51, 4.27, 1.9], "N34": [3.59, 2.33, 0.18], "N35": [5.67, 0.29, 10.22], "N36": [-0.63, 5.75, 1.23], "O45": [8.82, 7.91, 1.46], "O60": [10.61, 9.01, 5.26], "O65": [7.41, 2.14, 9.81], "Si69": [8.0, 7.85, 2.82], "Si77": [7.75, 3.71, 9.65], "Si82": [10.36, 9.08, 3.69], "Si87": [9.92, 4.5, 0.85], "Si90": [9.25, 6.77, 0.44], "O111": [-1.97, 3.59, 10.11]}}, {"charge": "−1", "unpaired_electrons": 1, "carriers": "on or beside the defect", "formation_energy_in_hse06_ev": 1.0, "formation_energy_in_r2scan_ev": 0.01, "correction_included_in_hse06_ev": 0.22, "bonds_of_the_added_O": "Si at 1.66, Si at 1.71 Å", "O_atoms_that_moved_over_1.2_angstrom_and_may_have_moved_the_defect": 1, "atoms_with_most_spin": [{"atom": "N6", "spin": 0.59, "from_the_added_atom_angstrom": 2.1, "bonds": "Si at 1.70, Si at 1.71, Si at 1.94 Å"}, {"atom": "O111", "spin": 0.29}], "other_minima": [{"uncorrected_energy_over_this_in_hse06_ev": -0.2, "unpaired_electrons": 1, "carriers": "some trapped elsewhere in the film"}, {"uncorrected_energy_over_this_in_hse06_ev": 2.15, "unpaired_electrons": 1, "carriers": "some trapped elsewhere in the film"}], "unpaired_electrons_tried_in_either_method": [1], "starts": {"HSE06": 3, "r²SCAN": 25}, "largest_force_ev_per_angstrom": 0.018, "relaxed_positions_of_atoms_that_moved_over_0.15_angstrom": {"N4": [10.86, 3.21, 1.37], "N6": [1.18, 2.2, 10.06], "N9": [8.86, 4.76, 10.3], "N22": [6.38, 4.68, 0.16], "N24": [3.02, 3.4, 8.28], "N34": [3.83, 2.33, 0.3], "N36": [-0.47, 5.72, 1.08], "O45": [8.5, 7.02, 1.36], "O52": [0.56, 1.58, 7.64], "Si73": [2.62, 3.1, 9.93], "Si77": [7.42, 3.98, 9.79], "Si85": [0.29, 1.72, 0.64], "Si87": [10.53, 4.45, 0.25], "Si90": [9.37, 6.51, 0.15], "Si95": [10.96, 2.39, 8.73], "O111": [-0.23, 3.69, 9.58]}}, {"charge": "−2", "unpaired_electrons": 0, "lowest_of_the_charges_tried_at_fermi_levels": "above 1.87 eV", "formation_energy_in_hse06_ev": 2.55, "formation_energy_in_r2scan_ev": 1.16, "correction_included_in_hse06_ev": 0.97, "bonds_of_the_added_O": "Si at 1.62, Si at 1.69 Å", "O_atoms_that_moved_over_1.2_angstrom_and_may_have_moved_the_defect": 1, "unpaired_electrons_tried_in_either_method": [0], "starts": {"HSE06": 2, "r²SCAN": 12}, "largest_force_ev_per_angstrom": 0.012, "relaxed_positions_of_atoms_that_moved_over_0.15_angstrom": {"N4": [10.9, 3.23, 1.29], "N6": [1.23, 2.09, 10.02], "N9": [8.81, 4.77, 10.37], "N22": [6.34, 4.67, 0.15], "N24": [3.03, 3.39, 8.29], "N32": [4.44, 4.23, 2.18], "N33": [9.72, 2.81, 7.54], "N34": [3.88, 2.35, 0.3], "N36": [-0.47, 5.74, 1.06], "O45": [8.5, 7.07, 1.38], "O46": [0.46, 2.04, 3.72], "O52": [0.6, 1.63, 7.61], "Si73": [2.57, 3.05, 9.94], "Si76": [9.83, 10.87, 10.11], "Si77": [7.41, 3.98, 9.8], "Si85": [0.35, 1.71, 0.58], "Si87": [10.56, 4.47, 0.15], "Si90": [9.36, 6.51, 0.17], "Si95": [11.08, 2.48, 8.77], "O111": [-0.31, 3.83, 9.46]}}]}